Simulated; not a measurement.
{"formula": "CaAu4Zn2Ga", "space_group": "R-3m", "property": "plasma frequency and Fermi velocity", "method": {"name": "r²SCAN", "program": "The DFT code and BoltzTraP2 26.3.1", "known_error": "In our tests on 28 metals, its plasma frequencies missed the measured ones by 13% in the median and were mostly too high, most of all in the magnets Fe and FeSn, at 1.7 and 2.6 times the measured."}, "notes": ["BoltzTraP2 interpolated the bands from 438 irreducible k-points. The sums over the Fermi surface are at 300 K, without spin–orbit coupling. The plasma frequency is Drude's, unscreened. All electrons are taken to have one mean free path λ, which isn't calculated. Correlations that make electrons heavier are left out."], "values": {"plasma_frequency_eV": 6.39, "rms_fermi_velocity_1e5_m_per_s": 9.47, "resistivity_times_mean_free_path_1e-16_ohm_m2": 11.9, "lowest_plasma_frequency_eV": 5.15, "highest_plasma_frequency_eV": 6.93, "resistivity_times_mean_free_path_along_best_axis_1e-16_ohm_m2": 10.4, "resistivity_times_mean_free_path_along_worst_axis_1e-16_ohm_m2": 16.5}, "structure": {"cell": {"a": 4.418, "c": 26.515}, "sites": [["Ca", "3a", 0, 0, 0], ["Au", "6c", 0, 0, 0.1309], ["Au", "6c", 0, 0, 0.4001], ["Zn", "6c", 0, 0, 0.2505], ["Ga", "3b", 0, 0, 0.5]], "relaxed_in": "r²SCAN", "starting_structure": "a calculated one from the Alexandria database"}, "ground_state": {"method": "r²SCAN", "program": "dft", "energy_above_hull_meV_per_atom": 101, "magnetic_order": "none"}, "notes_on_the_results": {"notes": ["The plasma frequency is 6.93 eV in the ab plane and 5.15 along c, with a root mean square of 6.39. On their own k-mesh, these sums have 0.33 states per eV and atom at the Fermi level.", "The resistivity times λ is 10.4 × 10⁻¹⁶ Ω m² in the ab plane and 16.5 along c, with a harmonic mean of 11.9."]}, "run_times": {"this_property": ["r²SCAN single point with band energies (8 atoms, 392 k-points, bands at 66 k-points): 14 s on 4 vCPUs (AMD EPYC).", "r²SCAN single point with band energies, 4 runs (8 atoms, 392 k-points): from 10 s (bands at 144 k-points) to 17 s (bands at 438 k-points) on 16 vCPUs (AMD EPYC), summing to 60 s.", "BoltzTraP2, band interpolation and Boltzmann transport, 3 runs (8 atoms, 6 bands): from 10 s (66 irreducible k-points) to 14 s (438 irreducible k-points) on 4 vCPUs (AMD EPYC), summing to 37 s.", "Together these used 19 vCPU-minutes."]}}